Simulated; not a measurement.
{"formula": "Sc2MgSi2", "space_group": "P4/mbm", "property": "surface energy and work function", "of": {"face": "(1 1 0)", "terminations": ["2 Mg, with Sc at 0.71 Å beneath it as cut", "Sc, with Si at 0.55 Å beneath it as cut"]}, "method": {"name": "r²SCAN on a slab", "program": "dft", "known_error": "In our r²SCAN tests, work functions were 0.2 eV too low on average and up to 0.7 (37 faces of 16 crystals), and five elements' mean surface energies within 21% of measurement; compounds' are untested."}, "notes": ["The surface stress is rough: in our test on one face of a metal, it went from 0.8 to 1.9 N/m with the mesh and the thickness.", "The cut breaks 20.9 Sc–Mg (3.21 Å), 10.4 Mg–Si (2.74 Å), 10.4 Sc–Sc (3.58 Å) and 10.4 Sc–Si (2.78 Å) bonds per nm², for the two new faces together.", "The slab's two sides differ, so its energy and stress are their means, and any pair of numbers is in the order of the terminations.", "The slab is bare and stoichiometric. A learned potential (PET-OMat) chose its cut and starting positions, from which r²SCAN relaxed it, with its middle held. A reconstruction may have been missed, and no other thickness was tried."], "values": {"mean_surface_energy_J_per_m2": 1.6, "work_function_eV": [3.72, 2.71], "mean_tensile_surface_stress_averaged_over_directions_N_per_m": 1.1, "outer_atoms_move_out_from_slab_middle_A": [{"Mg": 0.06}, {"Sc": -0.27}]}, "structure": {"cell": {"a": 6.882, "c": 3.935}, "sites": [["Sc", "4g", 0.1772, 0.6772, 0], ["Mg", "2b", 0, 0, 0.5], ["Si", "4h", 0.3795, 0.8795, 0.5]], "relaxed_in": "r²SCAN", "starting_structure": "a calculated one, made by putting other elements into a structure from the Materials Project or the Crystallography Open Database and relaxing it with the learned potential PET-OMat", "slab": {"atoms": 30, "thickness_A": 14.6, "surface_cell": {"a": 3.93, "b": 9.73, "gamma": 90.0}}}, "ground_state": {"method": "r²SCAN", "program": "dft", "energy_above_hull_meV_per_atom": 0, "magnetic_order": "none"}, "notes_on_the_results": {"notes": ["Another cut of this face gives 1.55 J/m²."]}, "run_times": {"this_property": ["The learned potential PET-OMat, first guess at the structure, which DFT may not use (10 atoms): 7 s on 4 vCPUs (Intel Xeon).", "The learned potential PET-OMat, screening and relaxations of candidate slabs, 3 runs (at most 112 atoms): from 27 s (1 face) to 4.0 min (11 faces) on 16 vCPUs, summing to 5.0 min.", "r²SCAN relaxation in a fixed cell, 2 runs (40 atoms, cell with vacuum): 30 s (30 k-points, 4 steps) and 42 s (24 k-points, 6 steps) on 16 vCPUs (AMD EPYC).", "r²SCAN single point, 5 runs: from 61 s (20 atoms, 560 k-points) to 1.8 min (40 atoms, 48 k-points, cell with vacuum) on 4 vCPUs, summing to 6.9 min.", "r²SCAN relaxation in a fixed cell, 3 runs (cell with vacuum): from 39 s to 95 s (both of those: 30 atoms, 40 k-points, 5 steps) on 16 vCPUs (Intel Xeon), summing to 3.3 min.", "r²SCAN single point, 4 runs: from 11 s (10 atoms, 1,120 k-points) to 73 s (30 atoms, 84 k-points, cell with vacuum) on 16 vCPUs, summing to 3.2 min.", "Together these used 3.8 vCPU-hours.", "These runs were for 5 cuts of its faces together."]}}